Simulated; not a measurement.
{"formula": "Sr4BiNTe", "space_group": "Cmcm", "property": "refractive index and optical absorption", "method": {"name": "r²SCAN+rVV10 by independent particles, moved to HSE06's gap, without excitons, local fields, phonons or spin–orbit coupling", "program": "dft", "known_error": "In our tests on 54 crystals with direct gaps over 1.2 eV, it missed the refractive index measured below the gap by 3% on average, while Abbe numbers were about a quarter too high, and absorption near the edge was often only half the measured."}, "notes": ["If p, d or f levels of Bi and Te form a band edge, spin–orbit coupling mixes them, which can brighten a weak or forbidden transition, though not one that parity forbids, and can shrink the spread between polarisations.", "The onsets share the error of HSE06's gap. In our tests on 56 compounds of Tl, Pb or Bi, HSE06 without spin–orbit coupling missed the measured gap by 0.5 eV on average, and was usually too wide.", "Coordinates of k are in the reciprocal axes of the conventional cell.", "The remaining notes are on the crystal's structure and ground state.", "Without spin–orbit coupling, the gap in r²SCAN+rVV10 of a compound of Pb, Bi or Po can be far wider than the real one, as it is in PbTe and Bi₂Te₃.", "With spin–orbit coupling a gap in r²SCAN+rVV10 is usually too narrow, so it needn't be nearer the real one than the gap without."], "caution": "Some of these results are doubtful; see the notes after them.", "structure": {"cell": {"a": 7.21, "b": 16.919, "c": 7.213}, "sites": [["Sr", "4c", 0, 0.0905, 0.25], ["Sr", "4c", 0, 0.406, 0.25], ["Sr", "8d", 0.25, 0.25, 0], ["Bi", "4c", 0, 0.8917, 0.25], ["N", "4c", 0, 0.2529, 0.25], ["Te", "4c", 0, 0.609, 0.25]], "relaxed_in": "r²SCAN+rVV10", "starting_structure": "a calculated one from the Alexandria database"}, "values": {"refractive_index_at_long_wavelengths": 2.64, "electronic_permittivity": 6.98, "refractive_index_at_589_nm": 3.07, "refractive_index_at_589_nm_by_polarisation": {"along a": 3.08, "along b": 3.0, "along c": 3.15}, "birefringence_at_long_wavelengths": 0.071, "birefringence_at_589_nm": 0.152, "abbe_number": null, "onset_of_direct_absorption_at_1_per_μm_eV": 1.71, "onset_above_band_gap_eV": 0.55, "onset_of_direct_absorption_at_10_per_μm_eV": 2.48, "direct_absorption_at_589_nm_per_μm": 5.3, "efficiency_of_an_ideal_solar_cell_0.5_μm_thick_by_direct_absorption_percent": 20.5}, "ground_state": {"method": "r²SCAN+rVV10", "program": "dft", "energy_above_hull_meV_per_atom": 32, "magnetic_order": "none"}, "notes_on_the_results": {"notes": ["Every transition is moved up by 0.48 eV, which makes the least direct gap 1.39 eV, as in HSE06. The band gap in HSE06 is 1.16 eV, and without phonons nothing is absorbed between the two.", "The transition across r²SCAN+rVV10's least direct gap, at the zone-boundary point k = (0, 1, 0), is weak: its Kane energy 2|p|²/m is 0.24 eV, as a mean over polarisations (0.29 along a, 0.00 along b and 0.43 along c). That is summed over the 2 transitions within about 0.03 eV of the lowest. The first transition at that point whose mean Kane energy is 1 eV or more lies 0.58 eV higher.", "Direct absorption that is under 1 per μm, but can still matter in a thick piece, begins at the least direct gap of 1.39 eV.", "Some polarisation reaches 1 per μm at 1.53 eV, and at 1.98 eV all of them do, a spread of 0.45 eV. By axis, it is first reached at 1.54 eV along a, 1.98 eV along b and 1.53 eV along c.", "Up to 8 eV, the mean ε₂, smoothed by 0.1 eV, has peaks of 9.0 at 3.7 eV and 8.4 at 4.6 eV.", "Light of 589 nm lies above the direct gap, so the index there is the real part of a complex one, which we haven't tested and which can change fast with the wavelength. The mean index rises by 0.2544 from 656 to 486 nm, for an Abbe number of 8.2, which doesn't count, since the crystal absorbs at or near those wavelengths.", "Sunlight (AM1.5G) offers 41.9 mA/cm² above the band gap of 1.16 eV, of which a film 500 nm thick on a mirror, with no reflection at its front, absorbs 26.1 by direct transitions. With only the radiative loss of a perfect absorber with that gap, a film's efficiency would be 20.5%.", "Spin–orbit coupling, which is left out, narrows the least direct gap by 0.21 eV, and may move the onsets by as much. The absorption at 589 nm could then be much stronger. A solar cell's efficiency could be far from this one."]}, "run_times": {"this_property": ["HSE06 single point (14 atoms, 36 k-points): 20 s on 16 vCPUs (AMD EPYC).", "r²SCAN+rVV10 single point with independent-particle optics (14 atoms, 90 k-points, 193 bands, k·p interpolation between the k-points): 2.8 min on 4 vCPUs (AMD EPYC).", "r²SCAN+rVV10 single point with independent-particle optics (14 atoms, 90 k-points, 1 k-point for the optics, 63 empty bands): 47 s on 4 vCPUs (AMD EPYC).", "Together these used 20 vCPU-minutes."]}}